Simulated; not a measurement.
{"formula": "Nb3W5", "space_group": "Im-3m", "property": "orbital make-up of the electronic states", "method": {"name": "r²SCAN, with Löwdin's projections of the states", "program": "our DFT code", "known_error": "In our tests on 61 crystals, our DFT code and VASP agreed within 0.05 eV on a centre and 1 point on a share nine times in ten, but another choice of orbitals often changes a share by 10 to 60% of itself, and typically moves a centre by 0.1 eV, or by 0.3 for an early metal's d and 0.7 for a metal's p."}, "notes": ["Our DFT code projects the states on free atoms' orbitals, made orthogonal by Löwdin's method, and our own script averages over energy, so counts and shares are approximate.", "A shell's centre is the mean energy of the middle 80% of its filled states, over all its element's atoms, and its marks are the means around their 10% and 90% points. Its count includes its share of the bonds, so a formally empty shell has one too.", "Energies are from the Fermi level, and states are counted down to −17 eV. A shell may have gaps between its marks, so its centre is a mean and needn't be a level. Weight in a distant band can pull a mark far out, and the centre too.", "Densities of states are of both spins, and are converged to about 5%, except beside narrow peaks and in dips. Those at the Fermi level are averaged over about 0.1 eV, so beside a steep edge they take in its tail.", "The rest of the states lies in shells that aren't named, such as most elements' outer s, or in no orbital, as between the atoms. Most metals' empty p shells aren't projected on, so their neighbours' counts and shares take in part of that weight.", "These states are calculated without spin–orbit coupling, which would split W 5d."], "values": {"filled_shells": {"Nb 4d": {"electrons_per_atom": 4.3, "centre_eV": -2.3, "lower_mark_eV": -4.5, "upper_mark_eV": -0.6}, "W 5d": {"electrons_per_atom": 4.9, "centre_eV": -2.29, "lower_mark_eV": -4.3, "upper_mark_eV": -0.7}}, "states_at_the_fermi_level_per_eV_per_atom": 0.44, "mean_states_per_eV_per_atom_in_ranges_from_the_fermi_level": {"−1.5 to 0 eV": 1.15, "−0.3 to 0 eV": 0.51, "0 to 0.3 eV": 0.38, "0 to 1.5 eV": 0.42}, "shares_at_the_fermi_level_percent": {"W 5d": 52, "Nb 4d": 27, "the rest": 21}, "states_at_the_fermi_level_per_eV_per_atom_of_its_element": {"Nb 4d": 0.32, "W 5d": 0.36}}, "structure": {"cell": {"a": 6.419}, "sites": [["Nb", "6b", 0, 0.5, 0.5], ["W", "2a", 0, 0, 0], ["W", "8c", 0.25, 0.25, 0.25]], "relaxed_in": "r²SCAN", "starting_structure": "a calculated one from the Alexandria database"}, "ground_state": {"method": "r²SCAN", "program": "our DFT code", "energy_above_hull_meV_per_atom": 12, "magnetic_order": "none"}, "notes_on_the_results": {"notes": ["Within 1.5 eV of the Fermi level the density of states, per eV and atom and averaged over about 0.1 eV, is highest (1.60) at −1.05 eV. It stays above half of that from −2.68 to −0.33 eV. Within 1.5 eV of the Fermi level it is lowest (0.35) at +0.30 eV."]}, "run_times": {"this_property": ["Our DFT code, r²SCAN single point with density of states (8 atoms, 8×8×8 k-mesh, 15×15×15 k-mesh for the density of states): 24 s on 4 vCPUs (AMD EPYC)."]}}